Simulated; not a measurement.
{"formula": "VFeNiGa", "space_group": "I-4m2", "property": "a calculation that gave no result", "of": {"calculation": "the spins' linear response", "settings": {"transition": "Néel", "functional": "r2SCAN"}}, "method": {"name": "the spins' linear response, for the crystal as relaxed in r²SCAN", "program": "dft"}, "notes": ["The remaining notes are on the crystal's structure and ground state.", "r²SCAN puts the magnetic metals Cr, Fe and Co too low in energy beside many of their compounds, so one that has been made can seem unstable, most of all where that element is among its competing phases.", "r²SCAN can give a metal moments that are too large, or that the real one lacks, and can choose the wrong order."], "caution": "The crystal's structure or ground state is in some doubt; see the notes after the results.", "structure": {"cell": {"a": 4.062, "c": 5.824}, "sites": [["V", "2a", 0, 0, 0], ["Fe", "2c", 0, 0.5, 0.25], ["Ni", "2d", 0, 0.5, 0.75], ["Ga", "2b", 0, 0, 0.5]], "relaxed_in": "r²SCAN", "starting_structure": "a calculated one from the Alexandria database"}, "ground_state": {"method": "r²SCAN", "program": "dft", "energy_above_hull_meV_per_atom": 38, "magnetic_order": "antiferromagnetic"}, "notes_on_the_results": {"notes": ["The calculation in r²SCAN gave no ordering temperature. The response couldn't be completed, as happens where a moment dies on the finer mesh or the state is unstable, so there are no values.", "The remaining notes are on the crystal's structure and ground state.", "The crystal's relaxation moved far from the starting structure.", "The crystal's structure is within 0.1 Å of space group F-43m."]}, "run_times": {"this_calculation": ["r²SCAN single point (8 atoms, 150 k-points, spin-polarised, light settings): 13 s on 4 vCPUs (Intel Xeon).", "r²SCAN single point with exchange couplings, stopped by an error (8 atoms, 864 k-points, spin-polarised): 2.6 min on 16 vCPUs (Intel Xeon).", "Together these used 42 vCPU-minutes."]}}